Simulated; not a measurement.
{"material": "amorphous Mg₀.₈Ti₀.₂O₁.₀₃N₀.₁₁ on InP", "family": "amorphous insulators on silicon, germanium and other cubic channels", "design": {"channel": "InP", "host": "Mg", "guest": "Ti", "share": 0.2, "nitrogen": 0.1}, "what": "one periodic stack of amorphous Mg₀.₈Ti₀.₂O₁.₀₃N₀.₁₁ and InP(001), with two interfaces", "formula": "In48Mg64Ti16N10O93P40", "method": "A stack is periodic, with two abrupt interfaces on InP(001), and has no native oxide, interlayer, hydrogen or fixed charge. Both of the channel's faces end in In. The insulator has just enough extra anions to take the electrons of the faces' cut bonds. The insulator was melted and quenched between the faces by the learned potential PET-MAD, with every mass set to 25 u, under restraints that keep the channel whole, its back bonds free of anions, the anions apart and the film unpolarised. Then r²SCAN relaxed it for up to about eight steps at one k-point, with the channel's inner planes held, and lined up the two sides by the potentials at their atoms. The insulator's edges are medians over 6 cells of the glass alone, which PET-MAD quenched and r²SCAN relaxed. They are from PBE0 with 1/ε∞ of exact exchange, in one snapshot of PET-MAD's zero-point and 300 K vibrations. The channel's edges are HSE06's at r²SCAN's lattice, with the valence edge raised as spin–orbit coupling raises r²SCAN's. The code is our DFT code, but for the channel's lattice and spin–orbit shift and the glass's ε∞, which are VASP's.", "check_against_measurements": {"summary": "This method failed its check, against internal photoemission from one group on 12 channels and photoemission from seven groups on silicon. Between channels, a change in the insulator's conduction edge over the channel's valence edge was 0.68 eV off (root mean square), where 0.5 was allowed and predicting no change gives 0.70. A change of insulator was 0.69 eV off for electrons, against 0.64, and 0.87 for holes, against 0.92. Without silica, both were about twice as far off as predicting no change. Against internal photoemission, the conduction edges of insulators other than silica lay 0.5 eV too low on silicon, on average, and 0.5 eV too high on germanium. Barriers for holes were 0.7 eV too high on average, and Al₂O₃'s and HfO₂'s on silicon 0.9 to 2.3 eV too high. Nine of the alloy channels weren't compared, SiGe among them. The channel's gap, which the barrier for electrons subtracts, is unchecked, as are the density, the permittivity and the bonds.", "properties": {}}, "caveats": ["The potential feels no long-range field, and it sets where the ions near the interface end up, and so the interface's dipole. Melting eight pairs again in r²SCAN moved their mean barriers by up to 0.7 eV, and the standard errors leave that out.", "A stack has a gap if r²SCAN gives it over 0.3 eV at its one k-point. The others are averaged in, and the mean is unsound if they are the majority.", "By our own rule, a cell is partly crystallised if its cations' strongest Bragg peak is over half a perfect crystal's. Glassy ones have 0.15 to 0.4 of it, and some lie between.", "The hybrid's gaps of these glasses can miss those of real films by about 2 eV either way. Silica's is 9.9 eV against a measured 8.9 (Afanas'ev and Stesmans, 2000)."], "this_stack": {"electron_barrier_ev": 2.159, "hole_barrier_ev": 1.819, "r2scan_gap_at_one_k_point_ev": 1.104}, "mean_of_all_stacks": {"electron_barrier_ev": 2.229, "hole_barrier_ev": 1.75, "percent_with_a_gap": 100.0}, "partly_crystallised": false, "strongest_bragg_peak_of_the_cations": 0.178, "mean_atom_of_the_channel_faces": {"bonds_to_insulator_anions": 2.125, "bonds_to_insulator_cations": 0.812, "bonds_along_the_face": 0.125, "share_with_under_four_bonds": 0.0}, "largest_force_left_ev_angstrom": 0.515, "quench_ps": 14.4, "structure_from_learned_potential": {"lattice_angstrom": [[11.81, 0.0, 0.0], [0.0, 11.81, 0.0], [0.0, 0.0, 32.983]], "sites_fractional": [["In", 0.9932, 0.9843, 0.4432], ["In", 0.2802, 0.3088, 0.4574], ["In", 0.0304, 0.5373, 0.45], ["In", 0.2733, 0.7332, 0.4413], ["In", 0.5119, 0.0269, 0.4374], ["In", 0.7459, 0.2441, 0.4564], ["In", 0.5464, 0.4797, 0.453], ["In", 0.7395, 0.7674, 0.4569], ["P", 0.1303, 0.3857, 0.4071], ["P", 0.3685, 0.1502, 0.4028], ["P", 0.1333, 0.8633, 0.4023], ["P", 0.4013, 0.6079, 0.402], ["P", 0.6384, 0.3598, 0.4001], ["P", 0.8772, 0.1309, 0.4056], ["P", 0.6268, 0.8763, 0.4036], ["P", 0.8708, 0.6354, 0.4089], ["In", 0.0046, 0.2544, 0.3601], ["In", 0.252, 0.0055, 0.3599], ["In", 0.9984, 0.7472, 0.3583], ["In", 0.2558, 0.5041, 0.3584], ["In", 0.5008, 0.253, 0.356], ["In", 0.7551, 0.0052, 0.3587], ["In", 0.5011, 0.7495, 0.3575], ["In", 0.755, 0.5037, 0.3597], ["P", 0.125, 0.125, 0.3133], ["P", 0.375, 0.375, 0.3133], ["P", 0.125, 0.625, 0.3133], ["P", 0.375, 0.875, 0.3133], ["P", 0.625, 0.125, 0.3133], ["P", 0.875, 0.375, 0.3133], ["P", 0.625, 0.625, 0.3133], ["P", 0.875, 0.875, 0.3133], ["In", 0.0, 0.0, 0.2685], ["In", 0.25, 0.25, 0.2685], ["In", 0.0, 0.5, 0.2685], ["In", 0.25, 0.75, 0.2685], ["In", 0.5, 0.0, 0.2685], ["In", 0.75, 0.25, 0.2685], ["In", 0.5, 0.5, 0.2685], ["In", 0.75, 0.75, 0.2685], ["P", 0.125, 0.375, 0.2238], ["P", 0.375, 0.125, 0.2238], ["P", 0.125, 0.875, 0.2238], ["P", 0.375, 0.625, 0.2238], ["P", 0.625, 0.375, 0.2238], ["P", 0.875, 0.125, 0.2238], ["P", 0.625, 0.875, 0.2238], ["P", 0.875, 0.625, 0.2238], ["In", 0.0, 0.25, 0.179], ["In", 0.25, 0.0, 0.179], ["In", 0.0, 0.75, 0.179], ["In", 0.25, 0.5, 0.179], ["In", 0.5, 0.25, 0.179], ["In", 0.75, 0.0, 0.179], ["In", 0.5, 0.75, 0.179], ["In", 0.75, 0.5, 0.179], ["P", 0.125, 0.125, 0.1343], ["P", 0.375, 0.375, 0.1343], ["P", 0.125, 0.625, 0.1343], ["P", 0.375, 0.875, 0.1343], ["P", 0.625, 0.125, 0.1343], ["P", 0.875, 0.375, 0.1343], ["P", 0.625, 0.625, 0.1343], ["P", 0.875, 0.875, 0.1343], ["In", 0.9996, 0.0039, 0.0886], ["In", 0.2556, 0.2433, 0.0895], ["In", 0.003, 0.4995, 0.089], ["In", 0.2505, 0.7503, 0.0871], ["In", 0.5021, 0.9958, 0.0898], ["In", 0.7508, 0.2508, 0.0891], ["In", 0.5032, 0.4984, 0.09], ["In", 0.7554, 0.7439, 0.0905], ["P", 0.1201, 0.3622, 0.0479], ["P", 0.3882, 0.1206, 0.0416], ["P", 0.1318, 0.887, 0.0403], ["P", 0.3829, 0.6215, 0.0429], ["P", 0.6398, 0.3883, 0.0434], ["P", 0.8702, 0.1262, 0.0428], ["P", 0.6257, 0.8636, 0.0467], ["P", 0.8822, 0.6295, 0.0413], ["In", 0.9871, 0.2583, 0.9951], ["In", 0.2307, 0.0426, 0.9943], ["In", 0.9623, 0.8023, 0.004], ["In", 0.2722, 0.4666, 0.0085], ["In", 0.5094, 0.2663, 0.0017], ["In", 0.7502, 0.9859, 0.0028], ["In", 0.5351, 0.7206, 0.9984], ["In", 0.7716, 0.4991, 0.9909], ["N", 0.4751, 0.8007, 0.9466], ["Mg", 0.1951, 0.8787, 0.8221], ["Mg", 0.3267, 0.1236, 0.82], ["Ti", 0.0608, 0.4885, 0.5462], ["Ti", 0.9056, 0.161, 0.7558], ["O", 0.3382, 0.0991, 0.7132], ["O", 0.858, 0.9155, 0.4795], ["O", 0.1419, 0.0568, 0.4654], ["Mg", 0.9524, 0.6724, 0.6901], ["Mg", 0.0238, 0.6951, 0.5945], ["Mg", 0.669, 0.2603, 0.611], ["O", 0.6688, 0.6343, 0.9609], ["O", 0.2888, 0.592, 0.7949], ["O", 0.0326, 0.5766, 0.7303], ["Ti", 0.4717, 0.1206, 0.6871], ["O", 0.1729, 0.787, 0.769], ["O", 0.9471, 0.5169, 0.5062], ["O", 0.9641, 0.38, 0.6606], ["Ti", 0.3527, 0.812, 0.9108], ["Mg", 0.8247, 0.8734, 0.7505], ["Ti", 0.5802, 0.5449, 0.7712], ["O", 0.7834, 0.7182, 0.5161], ["O", 0.1759, 0.9216, 0.6932], ["O", 0.4715, 0.0357, 0.5643], ["Ti", 0.7131, 0.8762, 0.8378], ["O", 0.7113, 0.9516, 0.5643], ["Mg", 0.948, 0.2467, 0.877], ["N", 0.4346, 0.5441, 0.5615], ["Mg", 0.0883, 0.1004, 0.8102], ["Mg", 0.2219, 0.7725, 0.6663], ["O", 0.9379, 0.182, 0.8206], ["Mg", 0.8107, 0.1421, 0.656], ["O", 0.7989, 0.043, 0.7623], ["Mg", 0.9911, 0.0344, 0.9391], ["O", 0.854, 0.7636, 0.5918], ["O", 0.328, 0.9151, 0.8634], ["Mg", 0.0883, 0.7684, 0.8994], ["O", 0.6726, 0.448, 0.731], ["Mg", 0.4021, 0.5831, 0.676], ["N", 0.8193, 0.7864, 0.8103], ["O", 0.9498, 0.5323, 0.5917], ["Mg", 0.493, 0.9707, 0.9528], ["Mg", 0.1918, 0.2691, 0.5455], ["O", 0.1795, 0.2218, 0.6663], ["Mg", 0.7494, 0.3663, 0.7764], ["O", 0.1955, 0.1573, 0.856], ["O", 0.7042, 0.4045, 0.4886], ["O", 0.0532, 0.8133, 0.5521], ["O", 0.6297, 0.1088, 0.4787], ["Mg", 0.9483, 0.922, 0.8532], ["O", 0.3342, 0.3105, 0.8994], ["O", 0.6435, 0.6552, 0.6135], ["Mg", 0.7771, 0.5529, 0.5011], ["O", 0.0416, 0.9382, 0.8076], ["Mg", 0.6941, 0.7706, 0.5661], ["Mg", 0.0232, 0.4529, 0.9284], ["Mg", 0.6699, 0.6639, 0.6827], ["Mg", 0.8043, 0.6033, 0.6125], ["O", 0.6145, 0.6237, 0.4799], ["O", 0.8436, 0.9718, 0.6579], ["O", 0.2304, 0.7371, 0.9307], ["Ti", 0.5887, 0.9908, 0.5969], ["N", 0.8645, 0.8931, 0.9619], ["O", 0.5778, 0.8776, 0.6335], ["Ti", 0.8735, 0.6704, 0.8441], ["O", 0.9251, 0.7699, 0.8837], ["Mg", 0.2799, 0.543, 0.512], ["O", 0.6668, 0.2295, 0.7934], ["Mg", 0.7811, 0.7367, 0.9224], ["O", 0.4039, 0.0036, 0.4869], ["Ti", 0.0975, 0.9693, 0.5668], ["O", 0.7785, 0.6012, 0.8806], ["O", 0.0735, 0.9451, 0.8974], ["O", 0.6409, 0.0422, 0.956], ["O", 0.1352, 0.4183, 0.8171], ["Ti", 0.9135, 0.3772, 0.6091], ["Mg", 0.5333, 0.6403, 0.9148], ["O", 0.1594, 0.6361, 0.4758], ["Ti", 0.2982, 0.7099, 0.7593], ["Mg", 0.7743, 0.1722, 0.8351], ["O", 0.5345, 0.6672, 0.8022], ["Mg", 0.2993, 0.5758, 0.6005], ["O", 0.1171, 0.1223, 0.5446], ["N", 0.5576, 0.2671, 0.5622], ["O", 0.1884, 0.381, 0.733], ["O", 0.3469, 0.7346, 0.5013], ["O", 0.931, 0.9984, 0.5564], ["Mg", 0.4261, 0.3771, 0.5459], ["Mg", 0.2269, 0.0568, 0.6615], ["O", 0.1709, 0.4585, 0.957], ["Mg", 0.8273, 0.4229, 0.6963], ["O", 0.0721, 0.5822, 0.8946], ["O", 0.8542, 0.2262, 0.6026], ["O", 0.5243, 0.4788, 0.6551], ["O", 0.3268, 0.988, 0.9418], ["N", 0.8818, 0.3807, 0.9606], ["Mg", 0.419, 0.5657, 0.8386], ["Mg", 0.5653, 0.7842, 0.7535], ["O", 0.5361, 0.4797, 0.88], ["O", 0.5306, 0.7975, 0.5539], ["Mg", 0.0153, 0.8991, 0.6695], ["O", 0.5945, 0.9043, 0.8035], ["O", 0.817, 0.5867, 0.6733], ["N", 0.1146, 0.1493, 0.9636], ["Mg", 0.2192, 0.0304, 0.8965], ["Ti", 0.4559, 0.3982, 0.9204], ["O", 0.0614, 0.7361, 0.6506], ["O", 0.0493, 0.3406, 0.5791], ["O", 0.9912, 0.5984, 0.8134], ["O", 0.9631, 0.8194, 0.725], ["Ti", 0.5873, 0.3756, 0.6899], ["Mg", 0.6795, 0.9361, 0.6781], ["O", 0.5363, 0.634, 0.7217], ["O", 0.6966, 0.8098, 0.7169], ["O", 0.3961, 0.4266, 0.4839], ["O", 0.3983, 0.091, 0.6403], ["O", 0.4668, 0.1086, 0.7902], ["Mg", 0.4081, 0.8902, 0.5309], ["O", 0.9006, 0.3457, 0.7532], ["O", 0.3282, 0.2927, 0.8137], ["Mg", 0.9034, 0.8287, 0.5306], ["Mg", 0.288, 0.2639, 0.7088], ["Mg", 0.5007, 0.1407, 0.5175], ["Ti", 0.2469, 0.054, 0.5037], ["Ti", 0.2191, 0.3268, 0.857], ["Mg", 0.0246, 0.4513, 0.7713], ["O", 0.7885, 0.0071, 0.8545], ["O", 0.0537, 0.1222, 0.7512], ["O", 0.7001, 0.4996, 0.8055], ["Mg", 0.7612, 0.2722, 0.9301], ["Mg", 0.1153, 0.9471, 0.7491], ["O", 0.6813, 0.8371, 0.89], ["O", 0.413, 0.5336, 0.9423], ["O", 0.3561, 0.7057, 0.6358], ["Mg", 0.7129, 0.3217, 0.5388], ["O", 0.3078, 0.3023, 0.5849], ["Mg", 0.847, 0.9293, 0.602], ["O", 0.8214, 0.2003, 0.5153], ["O", 0.9019, 0.1788, 0.7017], ["O", 0.1659, 0.729, 0.8475], ["Mg", 0.4968, 0.2734, 0.7925], ["Mg", 0.1648, 0.5201, 0.6987], ["O", 0.275, 0.6512, 0.7095], ["Mg", 0.202, 0.3442, 0.6267], ["Mg", 0.7721, 0.0368, 0.5138], ["Mg", 0.5749, 0.5046, 0.5983], ["O", 0.7513, 0.4268, 0.589], ["O", 0.4647, 0.275, 0.7054], ["N", 0.2384, 0.9317, 0.5395], ["Mg", 0.4964, 0.7438, 0.609], ["N", 0.7034, 0.3036, 0.6687], ["O", 0.564, 0.0225, 0.7151], ["Ti", 0.1412, 0.5788, 0.8449], ["O", 0.3207, 0.2044, 0.5091], ["O", 0.5807, 0.3167, 0.9433], ["O", 0.645, 0.0967, 0.6332], ["Mg", 0.7566, 0.998, 0.9147], ["O", 0.4249, 0.7083, 0.8736], ["N", 0.1616, 0.5991, 0.5614], ["Mg", 0.4205, 0.1838, 0.5925], ["O", 0.4025, 0.8288, 0.7678], ["O", 0.4691, 0.4442, 0.784], ["O", 0.1689, 0.4056, 0.5119], ["O", 0.36, 0.3331, 0.9785], ["Mg", 0.1902, 0.7538, 0.5281], ["O", 0.2726, 0.5014, 0.8674], ["Mg", 0.4571, 0.8189, 0.8281], ["Mg", 0.251, 0.5699, 0.9227], ["Mg", 0.624, 0.0685, 0.7713], ["Mg", 0.2807, 0.4258, 0.781], ["Mg", 0.0459, 0.2626, 0.698], ["Mg", 0.7012, 0.4596, 0.8628], ["Mg", 0.3792, 0.9958, 0.757], ["Mg", 0.2141, 0.2922, 0.9436], ["O", 0.2559, 0.4855, 0.6505], ["Mg", 0.0225, 0.7139, 0.7674], ["O", 0.0901, 0.3276, 0.8938], ["O", 0.8679, 0.1356, 0.92], ["O", 0.1055, 0.9829, 0.6206], ["O", 0.782, 0.3111, 0.8723], ["Mg", 0.4923, 0.6633, 0.5211], ["O", 0.2395, 0.0151, 0.7883], ["Mg", 0.9489, 0.1685, 0.5548]]}, "structure_after_r2scan": {"lattice_angstrom": [[11.81, 0.0, 0.0], [0.0, 11.81, 0.0], [0.0, 0.0, 32.983]], "sites_fractional": [["In", 0.9925, 0.9916, 0.443], ["In", 0.2566, 0.3021, 0.46], ["In", 0.02, 0.5352, 0.4493], ["In", 0.2659, 0.7293, 0.4427], ["In", 0.4989, 0.025, 0.4377], ["In", 0.7358, 0.2419, 0.4568], ["In", 0.5296, 0.4753, 0.4552], ["In", 0.7547, 0.7808, 0.4523], ["P", 0.1218, 0.3846, 0.4066], ["P", 0.361, 0.1524, 0.4026], ["P", 0.1311, 0.865, 0.4036], ["P", 0.3964, 0.6081, 0.4026], ["P", 0.6301, 0.3613, 0.401], ["P", 0.8714, 0.1332, 0.4055], ["P", 0.6202, 0.8779, 0.4035], ["P", 0.8678, 0.6367, 0.4063], ["In", 0.0017, 0.2527, 0.3601], ["In", 0.251, 0.0046, 0.3605], ["In", 0.9999, 0.7486, 0.3583], ["In", 0.2531, 0.5015, 0.3593], ["In", 0.4983, 0.2506, 0.3565], ["In", 0.7521, 0.0043, 0.3591], ["In", 0.4982, 0.7468, 0.3579], ["In", 0.7503, 0.5001, 0.3599], ["P", 0.125, 0.125, 0.3133], ["P", 0.375, 0.375, 0.3133], ["P", 0.125, 0.625, 0.3133], ["P", 0.375, 0.875, 0.3133], ["P", 0.625, 0.125, 0.3133], ["P", 0.875, 0.375, 0.3133], ["P", 0.625, 0.625, 0.3133], ["P", 0.875, 0.875, 0.3133], ["In", 0.0, 0.0, 0.2685], ["In", 0.25, 0.25, 0.2685], ["In", 0.0, 0.5, 0.2685], ["In", 0.25, 0.75, 0.2685], ["In", 0.5, 0.0, 0.2685], ["In", 0.75, 0.25, 0.2685], ["In", 0.5, 0.5, 0.2685], ["In", 0.75, 0.75, 0.2685], ["P", 0.125, 0.375, 0.2238], ["P", 0.375, 0.125, 0.2238], ["P", 0.125, 0.875, 0.2238], ["P", 0.375, 0.625, 0.2238], ["P", 0.625, 0.375, 0.2238], ["P", 0.875, 0.125, 0.2238], ["P", 0.625, 0.875, 0.2238], ["P", 0.875, 0.625, 0.2238], ["In", 0.0, 0.25, 0.179], ["In", 0.25, 0.0, 0.179], ["In", 0.0, 0.75, 0.179], ["In", 0.25, 0.5, 0.179], ["In", 0.5, 0.25, 0.179], ["In", 0.75, 0.0, 0.179], ["In", 0.5, 0.75, 0.179], ["In", 0.75, 0.5, 0.179], ["P", 0.125, 0.125, 0.1343], ["P", 0.375, 0.375, 0.1343], ["P", 0.125, 0.625, 0.1343], ["P", 0.375, 0.875, 0.1343], ["P", 0.625, 0.125, 0.1343], ["P", 0.875, 0.375, 0.1343], ["P", 0.625, 0.625, 0.1343], ["P", 0.875, 0.875, 0.1343], ["In", 0.9986, 0.0041, 0.0885], ["In", 0.254, 0.2448, 0.0892], ["In", 0.0032, 0.4992, 0.0887], ["In", 0.25, 0.7502, 0.0874], ["In", 0.5007, 0.9964, 0.0898], ["In", 0.749, 0.2524, 0.089], ["In", 0.5024, 0.4987, 0.0898], ["In", 0.7555, 0.7433, 0.0902], ["P", 0.1185, 0.3616, 0.0467], ["P", 0.3855, 0.1202, 0.0411], ["P", 0.1283, 0.8854, 0.0402], ["P", 0.3802, 0.6205, 0.043], ["P", 0.6363, 0.3871, 0.0425], ["P", 0.869, 0.1276, 0.0426], ["P", 0.624, 0.8634, 0.047], ["P", 0.8799, 0.6271, 0.0403], ["In", 0.9839, 0.2575, 0.9936], ["In", 0.2246, 0.0425, 0.9951], ["In", 0.9561, 0.8032, 0.0043], ["In", 0.2721, 0.4659, 0.0067], ["In", 0.5061, 0.2639, 0.0005], ["In", 0.7468, 0.9874, 0.0031], ["In", 0.532, 0.7203, 0.999], ["In", 0.7667, 0.4963, 0.99], ["N", 0.4678, 0.8013, 0.948], ["Mg", 0.1837, 0.8778, 0.8234], ["Mg", 0.322, 0.1118, 0.8228], ["Ti", 0.0331, 0.4813, 0.546], ["Ti", 0.9004, 0.1589, 0.7566], ["O", 0.3321, 0.1059, 0.7168], ["O", 0.8577, 0.9214, 0.4786], ["O", 0.1367, 0.0756, 0.4631], ["Mg", 0.9389, 0.6811, 0.6878], ["Mg", 0.0031, 0.6895, 0.5936], ["Mg", 0.6515, 0.2315, 0.6089], ["O", 0.6632, 0.6336, 0.9603], ["O", 0.278, 0.5917, 0.7959], ["O", 0.9994, 0.5622, 0.7266], ["Ti", 0.4778, 0.1414, 0.691], ["O", 0.1576, 0.7809, 0.7701], ["O", 0.9305, 0.5127, 0.5033], ["O", 0.9333, 0.3801, 0.6605], ["Ti", 0.3441, 0.8156, 0.9133], ["Mg", 0.8164, 0.8701, 0.7517], ["Ti", 0.5647, 0.5393, 0.7755], ["O", 0.7813, 0.7164, 0.5095], ["O", 0.1686, 0.9174, 0.6945], ["O", 0.4554, 0.026, 0.565], ["Ti", 0.7061, 0.8696, 0.839], ["O", 0.6981, 0.9235, 0.5531], ["Mg", 0.9389, 0.2437, 0.8774], ["N", 0.4013, 0.5292, 0.5607], ["Mg", 0.0823, 0.0989, 0.8106], ["Mg", 0.2108, 0.7691, 0.6662], ["O", 0.9307, 0.1794, 0.8206], ["Mg", 0.7836, 0.1162, 0.6586], ["O", 0.7961, 0.0383, 0.7651], ["Mg", 0.984, 0.0317, 0.9403], ["O", 0.8335, 0.7587, 0.5899], ["O", 0.3201, 0.9182, 0.8641], ["Mg", 0.0809, 0.7679, 0.9006], ["O", 0.6778, 0.4452, 0.7246], ["Mg", 0.3839, 0.5748, 0.6767], ["N", 0.8108, 0.7782, 0.8108], ["O", 0.9208, 0.5253, 0.5898], ["Mg", 0.4862, 0.9709, 0.9555], ["Mg", 0.1655, 0.2668, 0.5513], ["O", 0.1636, 0.2141, 0.6725], ["Mg", 0.7381, 0.3586, 0.7731], ["O", 0.1879, 0.153, 0.8574], ["O", 0.695, 0.3986, 0.4884], ["O", 0.0365, 0.8108, 0.5534], ["O", 0.6171, 0.1067, 0.4779], ["Mg", 0.941, 0.924, 0.8546], ["O", 0.3309, 0.3092, 0.8975], ["O", 0.6261, 0.6276, 0.5955], ["Mg", 0.7599, 0.5511, 0.4985], ["O", 0.0313, 0.9393, 0.8081], ["Mg", 0.6787, 0.7496, 0.5568], ["Mg", 0.0188, 0.451, 0.9279], ["Mg", 0.6636, 0.6421, 0.6971], ["Mg", 0.7827, 0.6063, 0.6122], ["O", 0.594, 0.6102, 0.487], ["O", 0.8307, 0.9507, 0.6607], ["O", 0.2227, 0.7382, 0.9323], ["Ti", 0.5762, 0.9541, 0.5889], ["N", 0.8607, 0.8954, 0.9619], ["O", 0.5732, 0.8534, 0.632], ["Ti", 0.8732, 0.6684, 0.8454], ["O", 0.9169, 0.7716, 0.8848], ["Mg", 0.2599, 0.5322, 0.5145], ["O", 0.6581, 0.2235, 0.7907], ["Mg", 0.7732, 0.7307, 0.9222], ["O", 0.3901, 0.0036, 0.4871], ["Ti", 0.082, 0.9656, 0.5682], ["O", 0.7764, 0.5946, 0.8795], ["O", 0.0667, 0.9436, 0.8981], ["O", 0.6345, 0.0425, 0.9566], ["O", 0.1288, 0.4174, 0.8193], ["Ti", 0.8832, 0.3675, 0.6083], ["Mg", 0.5237, 0.641, 0.916], ["O", 0.1487, 0.6314, 0.475], ["Ti", 0.2846, 0.7077, 0.7601], ["Mg", 0.7652, 0.168, 0.8337], ["O", 0.5246, 0.6613, 0.8057], ["Mg", 0.2746, 0.569, 0.6013], ["O", 0.1012, 0.1164, 0.5444], ["N", 0.5371, 0.2617, 0.5611], ["O", 0.172, 0.3872, 0.7379], ["O", 0.3304, 0.7328, 0.5026], ["O", 0.9155, 0.9954, 0.5611], ["Mg", 0.3977, 0.3609, 0.5439], ["Mg", 0.2295, 0.055, 0.6658], ["O", 0.1664, 0.4577, 0.9563], ["Mg", 0.8495, 0.4563, 0.7045], ["O", 0.0616, 0.5833, 0.895], ["O", 0.8404, 0.2106, 0.6104], ["O", 0.5081, 0.4706, 0.6551], ["O", 0.3205, 0.9872, 0.9425], ["N", 0.8767, 0.3788, 0.9588], ["Mg", 0.4088, 0.566, 0.8414], ["Mg", 0.5527, 0.7776, 0.7586], ["O", 0.5294, 0.4824, 0.8814], ["O", 0.5095, 0.7971, 0.555], ["Mg", 0.0068, 0.8997, 0.6678], ["O", 0.5867, 0.8959, 0.805], ["O", 0.8032, 0.5969, 0.6721], ["N", 0.1115, 0.1475, 0.9621], ["Mg", 0.2095, 0.0308, 0.8987], ["Ti", 0.4497, 0.3974, 0.9208], ["O", 0.0503, 0.7354, 0.649], ["O", 0.0046, 0.327, 0.5722], ["O", 0.9881, 0.5964, 0.8128], ["O", 0.9547, 0.8155, 0.7256], ["Ti", 0.5661, 0.3677, 0.6921], ["Mg", 0.6614, 0.9127, 0.6785], ["O", 0.5186, 0.6221, 0.7262], ["O", 0.6829, 0.7971, 0.7217], ["O", 0.3765, 0.4193, 0.4825], ["O", 0.3969, 0.1119, 0.6453], ["O", 0.4611, 0.0968, 0.792], ["Mg", 0.3857, 0.885, 0.5297], ["O", 0.8936, 0.3393, 0.7535], ["O", 0.3065, 0.2787, 0.809], ["Mg", 0.8855, 0.8336, 0.533], ["Mg", 0.2235, 0.2273, 0.7294], ["Mg", 0.4854, 0.1339, 0.5175], ["Ti", 0.2295, 0.0577, 0.5052], ["Ti", 0.2109, 0.3212, 0.8565], ["Mg", 0.0258, 0.4345, 0.7708], ["O", 0.7798, 0.0029, 0.8552], ["O", 0.0534, 0.1302, 0.7506], ["O", 0.6901, 0.4891, 0.8038], ["Mg", 0.7531, 0.2694, 0.9297], ["Mg", 0.1031, 0.9391, 0.7499], ["O", 0.6724, 0.8311, 0.8909], ["O", 0.4051, 0.5329, 0.9433], ["O", 0.3437, 0.697, 0.636], ["Mg", 0.6895, 0.3155, 0.5382], ["O", 0.2911, 0.2871, 0.588], ["Mg", 0.8133, 0.9257, 0.6027], ["O", 0.8028, 0.1945, 0.5174], ["O", 0.8787, 0.165, 0.7022], ["O", 0.1598, 0.729, 0.8491], ["Mg", 0.4807, 0.2637, 0.7848], ["Mg", 0.1483, 0.5143, 0.6996], ["O", 0.2562, 0.6482, 0.7105], ["Mg", 0.2471, 0.3246, 0.6412], ["Mg", 0.7559, 0.0336, 0.5113], ["Mg", 0.5482, 0.48, 0.5951], ["O", 0.7285, 0.3958, 0.5925], ["O", 0.456, 0.2884, 0.722], ["N", 0.2161, 0.9273, 0.5361], ["Mg", 0.4878, 0.7234, 0.6085], ["N", 0.615, 0.2379, 0.67], ["O", 0.562, 0.0229, 0.7131], ["Ti", 0.1344, 0.5783, 0.8456], ["O", 0.3081, 0.2047, 0.5121], ["O", 0.576, 0.3154, 0.9425], ["O", 0.6615, 0.0569, 0.617], ["Mg", 0.7502, 0.995, 0.9156], ["O", 0.4136, 0.7102, 0.8756], ["N", 0.1354, 0.5908, 0.5616], ["Mg", 0.4108, 0.1727, 0.5924], ["O", 0.3904, 0.8252, 0.7694], ["O", 0.4559, 0.4408, 0.7902], ["O", 0.1513, 0.3963, 0.5133], ["O", 0.3573, 0.3315, 0.9765], ["Mg", 0.168, 0.746, 0.5272], ["O", 0.2654, 0.5015, 0.8683], ["Mg", 0.4437, 0.8238, 0.831], ["Mg", 0.2448, 0.5719, 0.923], ["Mg", 0.6182, 0.0623, 0.7711], ["Mg", 0.2776, 0.4265, 0.7822], ["Mg", 0.008, 0.2468, 0.6835], ["Mg", 0.6933, 0.4555, 0.8622], ["Mg", 0.3691, 0.9932, 0.7567], ["Mg", 0.2102, 0.2917, 0.9428], ["O", 0.2474, 0.4816, 0.6537], ["Mg", 0.009, 0.7024, 0.7658], ["O", 0.0835, 0.3234, 0.8939], ["O", 0.8617, 0.1332, 0.9206], ["O", 0.1057, 0.9838, 0.6215], ["O", 0.7724, 0.3059, 0.8716], ["Mg", 0.4695, 0.6531, 0.5244], ["O", 0.2298, 0.0118, 0.7887], ["Mg", 0.9291, 0.1654, 0.5579]]}, "definitions": "The barrier for holes is the channel's valence edge less the insulator's, and that for electrons is the insulator's conduction edge less the channel's. By our own rule, the glass's valence edge passes over one filled level for every 20 anions, which in oxides usually puts it 0.2 to 0.7 eV under the highest, and with nitrogen can put it further. Its conduction edge passes over up to as many empty levels that are spread over fewer than ten atoms.", "run_times": ["r²SCAN and HSE06 on the channel's crystal in our DFT code (8 atoms): 28 s on 16 vCPUs (AMD EPYC).", "melt, quench and vibrations of the glass with PET-MAD, 6 runs (118 atoms): 1,181 to 2,520 s each on 4 vCPUs (AMD EPYC, Intel Xeon).", "r²SCAN relaxation of the glass in our DFT code, 6 runs (118 atoms): 210 to 645 s each on 16 vCPUs (AMD EPYC, Intel Xeon).", "levels of the glass in our DFT code, once with HSE06 and twice with dielectric-dependent PBE0, 6 runs (118 atoms): 359 to 879 s each on 16 vCPUs (AMD EPYC, Intel Xeon).", "melt and quench of the insulator on the channel with PET-MAD, 10 runs (271 atoms): 895 to 1,420 s each on 16 vCPUs (AMD EPYC, Intel Xeon).", "r²SCAN relaxation of the stack in our DFT code, 10 runs (271 atoms): 214 to 830 s each on 16 vCPUs (AMD EPYC, Intel Xeon)."]}